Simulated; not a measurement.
{"formula": "LaBiO3", "space_group": "P2_1/c", "property": "elastic stiffness", "method": {"name": "r²SCAN, from the stresses under small strains with the atoms relaxed, at 0 K", "program": "dft", "known_error": "In our tests of r²SCAN on semiconductors and insulators without moments, the bulk modulus was typically 6% from the measured one (167 crystals), and the shear modulus 4%, mostly too high (57)."}, "notes": ["The values leave out spin–orbit coupling.", "The remaining notes are on the crystal's structure and ground state.", "With spin–orbit coupling a gap in r²SCAN is usually too narrow, so it needn't be nearer the real one than the gap without."], "caution": "Some of these results are doubtful; see the notes after them.", "structure": {"cell": {"a": 7.193, "b": 6.224, "c": 7.78, "beta": 100.84}, "sites": [["La", "4e", 0.144, 0.1989, 0.1582], ["Bi", "4e", 0.4033, 0.7362, 0.0553], ["O", "4e", 0.0346, 0.6489, 0.6513], ["O", "4e", 0.3197, 0.1213, 0.4552], ["O", "4e", 0.5188, 0.0578, 0.187]], "relaxed_in": "r²SCAN", "starting_structure": "a calculated one from the Alexandria database"}, "values": {"bulk_modulus_GPa": null, "shear_modulus_GPa": null, "young_modulus_GPa": null, "poisson_ratio": null, "elastically_stable": null, "elastic_constants_GPa": null, "density_g_per_cm3": 7.69}, "ground_state": {"method": "r²SCAN", "program": "dft", "energy_above_hull_meV_per_atom": 130, "magnetic_order": "none"}, "notes_on_the_results": {"notes": ["A strain of about 1% moves atoms by up to 0.61 Å, too far for the stresses to be taken as linear in it, so there are no reliable elastic constants. The crystal is very soft along that motion, or unstable. Atoms of the site O3, counting that element's sites in the structure's order, move furthest, one of them roughly along [210], under the strain ε₅ = +1.5%, ε₆ = −1.5% (x along a and y in the plane of a and b).", "A linear fit to the stresses all the same gives, in GPa, C₁₁ = 74.7, C₁₂ = 60.6, C₁₃ = 41.2, C₂₂ = 58.2, C₂₃ = 42.0, C₃₃ = 171, C₄₄ = 17.7, C₅₅ = 3.8, C₆₆ = −20.0, C₁₅ = −30.1, C₂₅ = 2.7, C₃₅ = −21.7, C₄₆ = −48.3 (atoms relaxed under strains of about 1%, x along a and y in the plane of a and b). By those the crystal would be mechanically unstable, but such a fit can't show that it is. These numbers may be far off, and don't count as results.", "The remaining notes are on the crystal's structure and ground state.", "Another structure of this formula, one built by analogy with a form of LaAsO₃, in space group P2_1/m, lies 52 meV per atom below the crystal.", "Without spin–orbit coupling, a wide gap in r²SCAN of an oxide of Bi is typically within about 10% of the measured edge of absorption."]}, "run_times": {"this_property": ["r²SCAN relaxation in a fixed cell for the elastic constants, 8 runs (20 atoms, 54 k-points): from 24 s (7 steps) to 75 s (13 steps) on 16 vCPUs, summing to 5.2 min."]}}